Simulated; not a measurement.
{"formula": "Sr2ZrF8", "space_group": "I-42m", "property": "orbital make-up of the electronic states", "method": {"name": "r²SCAN, with Löwdin's projections of the states", "program": "our DFT code", "known_error": "In our tests on 61 crystals, our DFT code and VASP agreed within 0.05 eV on a centre and 1 point on a share nine times in ten, but another choice of orbitals often changes a share by 10 to 60% of itself, and typically moves a centre by 0.1 eV, or by 0.3 for an early metal's d and 0.7 for a metal's p."}, "notes": ["Our DFT code projects the states on free atoms' orbitals, made orthogonal by Löwdin's method, and our own script averages over energy, so counts and shares are approximate.", "A shell's centre is the mean energy of the middle 80% of its filled states, over all its element's atoms, and its marks are the means around their 10% and 90% points. Its count includes its share of the bonds, so a formally empty shell has one too.", "What a shell has below the lowest energy that is counted, as in the 2s bands of N, O and F, is left out, so its count can be short.", "Energies are from the valence-band top, and states are counted down to −12 eV. A shell may have gaps between its marks, so its centre is a mean and needn't be a level. Weight in a distant band can pull a mark far out, and the centre too.", "The shares of the highest filled and the lowest empty state are means over any states that are degenerate with them. Those within 0.3 eV can differ, since a flatter band nearby can outweigh that state.", "The rest of the states lies in shells that aren't named, such as most elements' outer s, or in no orbital, as between the atoms. Most metals' empty p shells aren't projected on, so their neighbours' counts and shares take in part of that weight.", "The empty d shell of Sr is projected on for the shares, and not for the counts.", "The d shell of Sr is wide enough to take in part of the neighbours' states, so its weight in the filled states can be too high.", "The remaining notes are on the crystal's structure and ground state.", "The gap of a halide in r²SCAN is typically 25 to 35% too narrow, by our tests."], "structure": {"cell": {"a": 5.42, "c": 11.668}, "sites": [["Sr", "4e", 0, 0, 0.3318], ["Zr", "2a", 0, 0, 0], ["F", "8i", 0.1708, 0.1708, 0.1572], ["F", "8i", 0.2473, 0.2473, 0.4493]], "relaxed_in": "r²SCAN", "starting_structure": "a calculated one, made by putting other elements into a structure from the Materials Project or the Crystallography Open Database and relaxing it with the learned potential PET-OMat"}, "values": {"filled_shells": {"Zr 4d": {"electrons_per_atom": 1.4, "centre_eV": -2.55, "lower_mark_eV": -3.0, "upper_mark_eV": -1.9}, "F 2p": {"electrons_per_atom": 5.7, "centre_eV": -1.25, "lower_mark_eV": -2.6, "upper_mark_eV": -0.2}}, "shares_within_0.3_eV_of_the_valence_band_top_percent": {"F 2p": 98, "Sr 4d": 1, "the rest": 1}, "shares_within_0.3_eV_of_the_conduction_band_bottom_percent": {"Zr 4d": 82, "F 2p": 12, "Sr 4d": 3, "the rest": 2}, "shares_of_the_highest_filled_state_percent": {"F 2p": 98, "the rest": 1}, "shares_of_the_lowest_empty_state_percent": {"Zr 4d": 79, "Sr 4d": 10, "F 2p": 9, "the rest": 2}}, "ground_state": {"method": "r²SCAN", "program": "our DFT code", "energy_above_hull_meV_per_atom": 62, "magnetic_order": "none"}, "run_times": {"this_property": ["Our DFT code, r²SCAN single point with density of states, 2 runs (11 atoms, 5×5×5 k-mesh, 11×11×11 k-mesh for the density of states): 18 to 22 s each on 16 vCPUs (AMD EPYC).", "Of these, the runs added for the analysis of the shells (methods run: r²SCAN) used 4.8 vCPU-minutes.", "Of these, the runs added for the analysis of the band edges (methods run: r²SCAN) used 5.9 vCPU-minutes.", "A calculation may also rest on runs that weren't added for it."]}}